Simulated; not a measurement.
{"formula": "K3ZnNi2F9", "space_group": "P-3m1", "property": "refractive index and optical absorption", "method": {"name": "r²SCAN+U by independent particles, moved to HSE06's gap, without excitons, local fields, phonons or spin–orbit coupling", "program": "dft", "known_error": "We have no test on magnets, and in our tests on 54 other crystals with direct gaps over 1.2 eV, it missed the refractive index measured below the gap by 3% on average."}, "notes": ["In a magnet one shift for all transitions is crude, and those within an ion's own shell, which colour many such crystals, are missing.", "The onsets share the error of HSE06's gap. In our tests on 44 magnetic insulators of 3d metals, HSE06 missed the measured gap, mostly an edge of absorption, by 0.7 eV on average, and was usually too wide.", "The remaining notes are on the crystal's structure and ground state.", "In our tests on five chlorides and bromides, the gap in r²SCAN with a U was up to 1.5 eV too narrow. We have tested no fluoride, whose gap may be several eV too narrow.", "r²SCAN+U can choose the wrong magnetic order, or give one to a crystal that really has none."], "caution": "The crystal's structure or ground state is in some doubt; see the notes after the results.", "structure": {"cell": {"a": 5.691, "c": 6.97}, "sites": [["K", "1a", 0, 0, 0], ["K", "2d", "1/3", "2/3", 0.3319], ["Zn", "1b", 0, 0, 0.5], ["Ni", "2d", "1/3", "2/3", 0.8337], ["F", "3e", 0.5, 0, 0], ["F", "6i", 0.1674, 0.8326, 0.6675]], "relaxed_in": "r²SCAN+U (U = 2.4 eV on Ni)", "starting_structure": "a calculated one from the Alexandria database"}, "values": {"refractive_index_at_long_wavelengths": 1.5, "electronic_permittivity": 2.26, "refractive_index_at_589_nm": 1.51, "refractive_index_at_589_nm_by_polarisation": {"across c": 1.51, "along c": 1.52}, "birefringence_at_long_wavelengths": 0.001, "birefringence_at_589_nm": 0.001, "abbe_number": 75, "onset_of_direct_absorption_at_1_per_μm_eV": 6.42, "onset_above_band_gap_eV": 0.08, "onset_of_direct_absorption_at_10_per_μm_eV": 6.65, "direct_absorption_at_589_nm_per_μm": 0, "efficiency_of_an_ideal_solar_cell_0.5_μm_thick_by_direct_absorption_percent": 0.0}, "ground_state": {"method": "r²SCAN+U", "program": "dft", "energy_above_hull_meV_per_atom": 2, "magnetic_order": "antiferromagnetic"}, "notes_on_the_results": {"notes": ["Every transition is moved up by 1.16 eV, which makes the least direct gap 6.33 eV, as in HSE06. That is also its band gap.", "The transition across r²SCAN+U's least direct gap, at L, is weak: its Kane energy 2|p|²/m is 0.04 eV, as a mean over polarisations (0.06 across c and 0.00 along c). No transition at that point up to 3.0 eV higher has a mean Kane energy of 1 eV.", "The polarisations' onsets lie close together: their spread, from where one reaches 1 per μm to where all do, is 0.05 eV.", "Up to 13 eV, the mean ε₂, smoothed by 0.1 eV, has peaks of 0.98 at 6.7 eV, 0.77 at 7.9 eV, 1.3 at 10.9 eV and 1.2 at 12.3 eV.", "The remaining notes are on the crystal's structure and ground state.", "In rougher runs, whose k-points may differ, another magnetic order lies only 1.3 meV per Ni above the one that is given, and has a gap in r²SCAN+U that is about 0.4 eV narrower."]}, "run_times": {"this_property": ["HSE06 single point with band energies (15 atoms, 36 k-points, bands at 3 k-points, spin-polarised): 2.1 min on 16 vCPUs (Intel Xeon).", "r²SCAN+U single point with independent-particle optics (15 atoms, 243 k-points, 123 bands, k·p interpolation between the k-points, spin-polarised): 52 s on 16 vCPUs (Intel Xeon).", "r²SCAN+U single point with independent-particle optics (15 atoms, 243 k-points, 1 k-point for the optics, 38 empty bands, spin-polarised): 18 s on 16 vCPUs (AMD EPYC).", "Together these used 52 vCPU-minutes."]}}